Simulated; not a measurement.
{"property": "adsorption energy", "adsorbate": "HCl", "adsorbate_name": "hydrogen chloride", "adsorbate_formula": "HCl", "surface": "bare WC(0001), ending in W", "series": ["Adsorption of the hydrides of Si, P, S and Cl on bare WC(0001), ending in W, changing the element", "Adsorption of the hydrogen halides on bare WC(0001), ending in W, changing the halogen", "Adsorption of HCl on the bare close-packed faces of TiN, TaN and WC, changing the compound"], "definition": "The energy of the slab with one adsorbate, less those of the relaxed clean slab and the free adsorbate, so that a negative one means binding. It has no zero-point, thermal or spin–orbit term.", "method": "Plane-wave PAW DFT, with a dipole correction and Gaussian smearing of 0.2 eV, extrapolated to none. r²SCAN+rVV10 relaxed the slabs at a cutoff of 570 eV with a shifted 2×2 mesh, and their energies are single points with a Γ-centred 3×3 mesh. rev-vdW-DF2, vdW-DF2 and RPBE each relaxed the lowest structure and its references again, with no search of its own (so a looser form may be lower in it) and with the slab scaled to its own lattice, at 510 eV (570 for vdW-DF2). The free adsorbate is in a box, at Γ with 0.01 eV of smearing. The DFT code's cutoffs are the middle of a smooth edge, and its single points have its search for lower electronic states. The slab's runs have no spin.", "slab": "The slab was cut from the bulk crystal, with 7 atomic layers, and W outermost on both sides. The lowest 3 are held at the bulk's places. Its cell has 48 W and 36 C, and one adsorbate on one side, which is 1.14 per nm².", "search": "The learned potential PET-MAD with D3 and another learned potential proposed poses from 208 starts and 24 further moves. DFT took a few steps in 12 trials, and went on to relax 5. The search was for the whole molecule, and didn't look for its reactions, whose products may lie much lower. Starts were put in contact, so a barrier may lie between the gas and a structure here.", "known_errors": "Against 5 measured energies of small molecules on RuO₂, IrO₂ and TiN, r²SCAN+rVV10 failed our check. It missed them by 0.47 eV on average (41% of their mean), mostly binding too strongly. The other methods' errors in the energies were 31% in rev-vdW-DF2, 17% in vdW-DF2 and 36% in RPBE. None of those adsorbates had Cl. Against the RPA on its own structures, on Cu, Ru, Mo and TiN, r²SCAN+rVV10 bound molecules more strongly by 0.42 eV on average (44%, in 38 cases), and atoms and radicals by 0.45 eV (12%, in 17). rev-vdW-DF2 did so by 21% and 13%. In 70 random cases, two searches that were at least as thorough as this one differed by over 0.05 eV in five (by up to 1.2 eV, or about 50%), and in a sixth only one of them found a minimum with the molecule whole. So a lower structure is missed in a few per cent or more. In 25 cases, 1.3 to 2 times the area moved the energy by 0.02 eV on average (1%), and 0.19 at most. On ten metallic faces two more held layers moved CO's and O's energies by 0.06 eV on average (2%), and by 0.13 at most.", "adsorption_energy_eV": {"r²SCAN+rVV10": -0.41, "rev-vdW-DF2": -0.37, "vdW-DF2": -0.19, "RPBE": 0.03}, "agreement": "The functionals disagree on the sign, which is negative only in r²SCAN+rVV10, rev-vdW-DF2 and vdW-DF2. They span 0.44 eV, or 107% of r²SCAN+rVV10's value.", "lower_product_from_another_start": {"about": "So in r²SCAN+rVV10 the whole adsorbate is at best metastable. The barrier to this wasn't calculated and may be high, and other products may lie lower.", "binding": "It is split into Cl (bonded to the surface's W) and H (bonded to the surface's W). Within the adsorbate 1 Cl–H bond opened.", "energy_from_the_same_zero_eV": {"r²SCAN+rVV10": -3.5, "rev-vdW-DF2": -3.19, "vdW-DF2": -2.6, "RPBE": -2.53}}, "in_r²SCAN+rVV10": {"geometry": {"about": "A bond here is a distance within 0.4 Å of the sum of two covalent radii, or 0.3 Å with H.", "binding": "Its Cl is bonded to 1 W of the surface.", "bonds_to_the_surface": {"adsorbate Cl to surface W (which had 3 C among its neighbours)": {"ang": [2.69], "bond_index_ICOBI": [0.27]}}, "height_of_its_lowest_Cl_over_the_outermost_W_ang": 2.73, "its_most_changed_bonds_free_and_adsorbed_ang": {"Cl–H": [[1.278, 1.294]]}, "largest_move_in_the_slab_but_for_H_ang": {"W": 0.05}, "shortest_distance_to_its_periodic_images_ang": 8.84}, "parts_of_the_energy_eV": {"straining_the_slab": 0.03, "straining_the_adsorbate": 0.0, "joining_the_two_in_those_shapes": -0.44}, "rVV10's_term_within_the_whole_eV": -0.18, "bader_charges_e": {"net_on_the_adsorbate's_atoms": -0.02, "at_its_closest_bonds_before_and_after": {"adsorbate Cl": [-0.29, -0.32], "surface W (which had 3 C among its neighbours)": [0.72, 0.84]}}, "dipole_of_the_free_adsorbate_debye": 1.12, "work_function_clean_and_covered_eV": [5.17, 4.58], "d_band_centre_of_the_clean_site_from_the_fermi_level_eV": {"W": 0.42}, "vibrations": {"about": "Harmonic and unscaled. The slab is fixed but for atoms bonded to the adsorbate (unless 6.5 or more times as heavy as their partner), so some modes are partly the slab's. The zero-point change is with all of it fixed. The adsorbed list has only modes with over 12% of their kinetic energy on the adsorbate. Modes against the surface are rough, and those under 100 cm⁻¹ aren't listed.", "free_per_cm": [2974], "adsorbed_per_cm": [2781, 442, 158, 137, 129], "change_of_zero_point_energy_on_adsorption_eV": 0.04}, "structure": {"about": "In Å, from the slab's nearest atom, with z along the outward normal.", "cell_ang": [[10.071, 0.0, 0.0], [-5.035, 8.721, 0.0], [0.0, 0.0, 25.0]], "adsorbate": ["Cl 0.14 0.00 2.68", "H -1.10 0.10 3.04"], "nearest_atoms_of_the_slab": ["W 0.00 0.00 0.00", "W -2.52 1.46 -0.05", "W -2.52 -1.46 -0.05", "W 2.53 -1.45 -0.05", "W 2.53 1.46 -0.05", "W 0.00 -2.92 -0.05", "W 0.00 2.92 -0.05", "C 1.67 0.00 -1.39", "C -0.83 -1.44 -1.40", "C -0.83 1.45 -1.40"]}}, "as_the_other_functionals_relaxed_it": {"rev-vdW-DF2": {"lattice_longer_by_percent": 0.3, "bond_from_its_Cl_to_W_ang": 2.68}, "vdW-DF2": {"lattice_longer_by_percent": 2.4, "bond_from_its_Cl_to_W_ang": 3.0}, "RPBE": {"lattice_longer_by_percent": 0.9, "bond_from_its_Cl_to_W_ang": 2.96}}, "orbital_levels_from_the_vacuum_eV": {"about": "An empty level within 1.2 eV of the vacuum is left out.", "r²SCAN+rVV10": {"free_adsorbate": {"highest_filled": -8.34}}}, "runs_below": "They are those on the slab with its adsorbate, and any that ran out of memory. The references' had like inputs, and are left out with their warnings. The first steps were stopped after six on purpose, which the DFT code can call a failure.", "run_times": ["relaxations with a learned potential, and not DFT (86 atoms): 7 s on one shared H100.", "search for poses with the learned potential PET-MAD-S 1.6.0 and D3 (86 atoms): 336 s on 16 vCPUs (AMD EPYC).", "r²SCAN+rVV10 first steps from several poses in the DFT code, 4 runs (86 atoms): 195 to 482 s each on 8 vCPUs (AMD EPYC).", "r²SCAN+rVV10 relaxation, 3 runs (86 atoms): 85 to 279 s each on 8 vCPUs (AMD EPYC, Intel Xeon).", "r²SCAN+rVV10 forces at displaced structures, for vibrations, in the DFT code (86 atoms): 509 s on 8 vCPUs (AMD EPYC).", "r²SCAN+rVV10 single point, 2 runs (86 atoms): 200 to 1,501 s each on 8 vCPUs (AMD EPYC, Intel Xeon).", "rev-vdW-DF2 relaxation, 2 runs (86 atoms): 176 to 285 s each on 8 vCPUs (Intel Xeon).", "rev-vdW-DF2 single point, 2 runs (86 atoms): 158 to 211 s each on 8 vCPUs (Intel Xeon).", "vdW-DF2 relaxation, 2 runs (86 atoms): 149 to 228 s each on 8 vCPUs (AMD EPYC, Intel Xeon).", "vdW-DF2 single point, 2 runs (86 atoms): 64 to 68 s each on 8 vCPUs (AMD EPYC).", "RPBE relaxation, 2 runs (86 atoms): 40 to 59 s each on 8 vCPUs (AMD EPYC).", "RPBE single point, 2 runs (86 atoms): 45 to 183 s each on 8 vCPUs (AMD EPYC, Intel Xeon)."]}